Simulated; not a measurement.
{"formula": "CuV2O6", "space_group": "C2/c", "property": "magnetic ground state among collinear orders", "method": {"name": "r²SCAN+U (U = 3 eV on Cu and 1 eV on V)", "program": "dft", "known_error": "It can choose the wrong order, or give one to a crystal that really has none, and on three antiferromagnets of divalent Cu in our tests, r²SCAN with a U made the strongest coupling 1.3 to 1.9 times the measured one. Its competing phases and elements may have used one too. Put on one zero, their energies agreed within 0.13 meV per atom in nine of ten, but about one magnetic run in fifty ended in another state."}, "notes": ["The moments are spins alone, and a site's is that within a sphere whose radius is about 0.4 of its atom's shortest bond.", "A label such as O1 counts that element's sites, in the structure's order.", "In our tests on ten oxides and oxychlorides of divalent Cu, the gap in r²SCAN with a U missed measured ones by 0.4 eV on average, and was from 1.0 too narrow to 0.4 too wide."], "caution": "Some of these results are doubtful; see the notes after them.", "values": {"magnetic_order": "antiferromagnetic", "kind_of_order_is_decided_in_this_method": false, "net_moment_μB_per_formula_unit": 0.0, "site_moments_μB": {"Cu": [0.73, -0.73], "O1": [0.04, -0.04], "O3": [0.04, -0.04]}, "list_of_orders": [{"order": "the ground state's order (spins opposed in all of the Cu–Cu pairs at 3.26 Å and all at 5.69 Å)", "energy_meV_per_magnetic_atom": -0.4}, {"order": "spins opposed in half of the Cu–Cu pairs at 3.26 Å and half at 5.69 Å", "energy_meV_per_magnetic_atom": -0.3}, {"order": "parallel spins", "energy_meV_per_magnetic_atom": 0}, {"order": "spins opposed in none of the Cu–Cu pairs at 3.26 Å and half at 5.69 Å", "energy_meV_per_magnetic_atom": 0.1}]}, "structure": {"cell": {"a": 9.692, "b": 8.643, "c": 5.917, "beta": 107.51}, "sites": [["Cu", "4e", 0, 0.0791, 0.25], ["V", "8f", 0.1991, 0.4096, 0.2299], ["O", "8f", 0.1203, 0.0847, 0.6781], ["O", "8f", 0.1371, 0.4888, 0.9407], ["O", "8f", 0.1439, 0.2283, 0.225]], "relaxed_in": "r²SCAN+U (U = 3 eV on Cu and 1 eV on V)", "starting_structure": "a calculated one from the Alexandria database"}, "ground_state": {"method": "r²SCAN+U", "program": "dft", "energy_above_hull_meV_per_atom": 7}, "notes_on_the_results": {"notes": ["By their coarse meshes of k-points, the list's energies can be several meV off.", "The lowest orders that were compared lie within 1 meV per magnetic atom of each other, so in this method the crystal would order only below about 10 K, if at all, unless other pairs of spins couple more strongly.", "The crystal lies 7 meV per atom above another structure of this formula, one from the Materials Project in space group P-1.", "The magnetic order is undecided, since the lowest states are too close to rank with confidence. One of them has a net moment of 1.0 μB per formula unit, and the values are for another. Spins are opposed in all of the Cu–Cu pairs at 3.26 Å. The spins form alternating (001) layers, 2.8 Å apart.", "This is the lowest state found from 11 collinear starts. The list's distances and energies, per Cu, are from rougher runs with fewer k-points, on the structure relaxed from parallel spins. With the full k-points, and relaxed only where that promised a gain, this state lies 0.4 meV per Cu below parallel spins. Relaxing this order promised next to no gain, so its structure is the one to which the parallel start relaxed. The gap depends on the order: in r²SCAN+U and on the same k-points, another state, with a net moment of 1.0 μB per formula unit, has a gap that is 0.12 eV narrower. The list leaves out further states, from +0.1 up.", "The electrons with a U may settle in several states, and this is the lowest that a search found in this cell."]}}